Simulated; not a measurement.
{"formula": "BaBiSe2F", "space_group": "P4/nmm", "property": "effective masses", "method": {"name": "r²SCAN+rVV10 without spin–orbit coupling or phonons, as the bare bands' conductivity masses, averaged over each edge's carriers at 300 K", "program": "The DFT code and BoltzTraP2 26.3.1"}, "notes": ["A carrier's mass is the harmonic mean over directions.", "The distance to the next band is the least at one k-point, among the states within 0.1 eV of the edge.", "Spin–orbit coupling on its heavy atoms can change the masses markedly.", "Coordinates of k are in the reciprocal axes of the conventional cell.", "The remaining notes are on the crystal's structure and ground state.", "The ground state's two gaps alone don't show whether spin–orbit coupling has inverted the bands.", "Without spin–orbit coupling, the gap in r²SCAN+rVV10 of a compound of Pb, Bi or Po can be far wider than the real one, as it is in PbTe and Bi₂Te₃.", "With spin–orbit coupling a gap in r²SCAN+rVV10 is usually too narrow, unless the bands are inverted, so it needn't be nearer the real one than the gap without."], "caution": "Some of these results are doubtful; see the notes after them.", "structure": {"origin_choice": 2, "cell": {"a": 4.263, "c": 14.737}, "sites": [["Ba", "2c", 0.25, 0.25, 0.1048], ["Bi", "2c", 0.25, 0.25, 0.6254], ["Se", "2c", 0.25, 0.25, 0.3952], ["Se", "2c", 0.25, 0.25, 0.8023], ["F", "2a", 0.75, 0.25, 0]], "relaxed_in": "r²SCAN+rVV10", "starting_structure": "a calculated one, made by putting other elements into a structure from the Materials Project or the Crystallography Open Database and relaxing it with the learned potential PET-OMat"}, "values": {"electron_mass_mₑ": 0.18, "electron_masses_by_direction_mₑ": {"in the ab plane": 0.12, "along c": 26}, "electron_density_of_states_mass_mₑ": 1.1, "effective_density_of_conduction_states_at_300_K_per_cm3": 2.8e+19, "conduction_bottom_at": "near k = (0.47, 0, 0)", "distance_to_the_next_conduction_band_eV": 0.0, "hole_mass_mₑ": 0.59, "hole_masses_by_direction_mₑ": {"in the ab plane": 0.4, "along c": 20}, "hole_density_of_states_mass_mₑ": 2.2, "effective_density_of_valence_states_at_300_K_per_cm3": 7.9e+19, "valence_top_at": "near k = (0.47, 0, 0)", "distance_to_the_next_valence_band_eV": 0.0}, "ground_state": {"method": "r²SCAN+rVV10", "program": "dft", "energy_above_hull_meV_per_atom": 26, "magnetic_order": "none"}, "notes_on_the_results": {"notes": ["Spin–orbit coupling may invert these bands, which would make these masses false."], "on_the_method": {"known_error": "Spin–orbit coupling takes much of this crystal's gap, so these masses can be far off, which our tests don't cover."}}, "run_times": {"this_property": ["r²SCAN+rVV10 single point with band energies, 2 runs (10 atoms, 100 k-points): 9 s (bands at 1 k-point) and 16 s (bands at 30 k-points) on 4 vCPUs (AMD EPYC).", "r²SCAN+rVV10 single point with band energies, 5 runs (10 atoms, 100 k-points): from 12 s (bands at 238 k-points) to 21 s (bands at 320 k-points) on 16 vCPUs (AMD EPYC), summing to 80 s.", "BoltzTraP2, band interpolation and Boltzmann transport (10 atoms, 7 bands, 621 irreducible k-points): 19 s on 4 vCPUs (AMD EPYC).", "Together these used 24 vCPU-minutes."]}}